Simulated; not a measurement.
{"formula": "Ta3N5", "space_group": "Cmcm", "property": "Seebeck coefficient against doping and temperature", "of": {"carriers": "holes"}, "method": {"name": "Boltzmann equation at a constant relaxation time, on HSE06's bands with spin–orbit coupling, as our own script fitted them to its levels and r²SCAN's", "program": "The DFT code and BoltzTraP2 26.3.1", "known_error": "In our only tests with gaps over 1 eV in r²SCAN, on three oxides and TiCoSb, whose gaps reach 2.2 eV, it fell short of all 14 measured coefficients, typically by a third. Our checks add no k-points between the lines that a note describes, so a value can occasionally be off by several times what they show, above all where many bands cross near an edge, as in a supercell."}, "notes": ["Each mass is that of one parabolic band with as many holes and the same conductivity or Seebeck coefficient.", "The values without an axis are for grains of all orientations side by side.", "While one sign of carrier conducts, the coefficient depends on how the relaxation time changes with energy, and not on its length. The second set of values has scattering in proportion to the density of states, which in doped crystals missed measurements by more, nearly always falling short, and sometimes had the wrong sign.", "The highest power factor is sought among the dopings of 10¹⁷ to 10²¹ per cm³ that give the coefficient the carriers' own sign, and leave the Fermi level within 0.5 eV of the gap.", "Doping only moves the Fermi level in the static crystal's bands, which is crude at 10²¹ per cm³. Phonon drag and polarons are left out, and whether the crystal can be so doped or so heated isn't calculated.", "The remaining notes are on the crystal's structure and ground state.", "The gap in r²SCAN is typically 20 to 30% too narrow, by our tests."], "values": {"net_doping_per_cm3": [1e+18, 1e+19, 1e+20, 1e+21], "seebeck_coefficient_microvolt_per_K": {"300 K": [531, 335, 158, 40], "600 K": [628, 431, 239, 76], "900 K": [680, 482, 286, 109]}, "seebeck_coefficient_with_scattering_by_density_of_states_microvolt_per_K": {"300 K": [468, 273, 106, 18], "600 K": [567, 370, 183, 35], "900 K": [621, 423, 229, 55]}, "seebeck_coefficient_by_axis_microvolt_per_K": {"a": {"300 K": [529, 333, 153, 43], "600 K": [625, 427, 236, 83], "900 K": [681, 482, 288, 117]}, "b": {"300 K": [520, 325, 150, 39], "600 K": [622, 424, 234, 78], "900 K": [680, 482, 288, 120]}, "c": {"300 K": [538, 342, 163, 38], "600 K": [633, 435, 242, 71], "900 K": [679, 481, 284, 100]}}, "conductivity_over_relaxation_time_1e18_per_ohm_m_s": {"300 K": [0.047, 0.47, 4.5, 37], "600 K": [0.043, 0.42, 4.1, 34], "900 K": [0.037, 0.37, 3.7, 30]}, "conductivity_over_relaxation_time_by_axis_1e18_per_ohm_m_s": {"a": {"300 K": [0.038, 0.37, 3.6, 27], "600 K": [0.033, 0.33, 3.2, 26], "900 K": [0.029, 0.29, 2.8, 23]}, "b": {"300 K": [0.034, 0.34, 3.1, 24], "600 K": [0.029, 0.29, 2.7, 22], "900 K": [0.025, 0.25, 2.4, 20]}, "c": {"300 K": [0.07, 0.7, 6.9, 61], "600 K": [0.066, 0.66, 6.5, 54], "900 K": [0.059, 0.59, 5.8, 46]}}, "fermi_level_below_the_valence_band_top_eV": {"300 K": [-0.09, -0.03, 0.05, 0.23], "600 K": [-0.24, -0.12, 0.01, 0.22], "900 K": [-0.42, -0.24, -0.06, 0.19]}, "conductivity_mass_in_electron_masses": {"300 K": [0.6, 0.6, 0.62, 0.76], "600 K": [0.66, 0.66, 0.68, 0.83], "900 K": [0.75, 0.75, 0.77, 0.95]}, "seebeck_mass_in_electron_masses": {"300 K": [1.3, 1.3, 1.4, 1.3], "600 K": [1.4, 1.4, 1.4, 1.3], "900 K": [1.4, 1.4, 1.4, 1.3]}, "highest_power_factor_over_relaxation_time_1e10_W_per_m_K2_s": {"300 K": 12, "600 K": 29, "900 K": 42}, "doping_at_that_power_factor_per_cm3": {"300 K": 2e+20, "600 K": 3e+20, "900 K": 4e+20}, "seebeck_coefficient_at_that_power_factor_microvolt_per_K": {"300 K": 116, "600 K": 152, "900 K": 169}, "gap_of_these_bands_eV": 2.28}, "structure": {"cell": {"a": 3.873, "b": 10.261, "c": 10.296}, "sites": [["Ta", "4c", 0, 0.1968, 0.25], ["Ta", "8f", 0, 0.1333, 0.56], ["N", "4c", 0, 0.763, 0.25], ["N", "8f", 0, 0.047, 0.1188], ["N", "8f", 0, 0.3079, 0.0741]], "relaxed_in": "r²SCAN", "starting_structure": "a measured one from the Crystallography Open Database"}, "ground_state": {"method": "r²SCAN", "program": "dft", "energy_above_hull_meV_per_atom": 0, "magnetic_order": "none"}, "notes_on_the_results": {"notes": ["The bands are r²SCAN's, corrected by a fit to HSE06's own levels at 41 k-points. Near the edges the fit misses a point that is left out of it by about 6 meV, on average.", "The bands have a gap of 2.28 eV, against a gap of 1.61 eV in r²SCAN with spin–orbit coupling.", "Within 0.3 eV of their top, the valence bands have maxima at a point near k = (0.28, 0, 0) (2 valleys) and at Γ (one valley, 0.01 eV lower). Here k is in the reciprocal axes of the conventional cell. Valleys with a barrier of under 15 meV between them count as one. Where two bands cross, the interpolation can make the crossing look like a valley.", "The sums count the calculated bands' states within 1.2 eV of the band edges, with BoltzTraP2's limit on the Fermi function's argument (fd._FD_XMAX) set to 60. For the second set, our script finds the mean squared velocity at each energy in bins of 0.005 meV, on up to eight randomly shifted k-meshes.", "BoltzTraP2 interpolated the bands from 619 k-points that symmetry leaves distinct, and misses further points near the edges by about 1 meV. The crystal's lattice planes lie up to 10.3 Å apart, so each k-point near a band edge was put on a line of 12 across the zone, at right angles to those planes. As a check, the sums were repeated with lines of half as many, and with a Fourier series that is smoother from one line to the next, each time with other random shifts. That changes the given tables of Seebeck coefficients and conductivities by 2% or less, with a coefficient's size taken as at least 86 μV/K and at most 500."]}, "run_times": {"this_property": ["r²SCAN+SOC single point with band energies, 11 runs (16 atoms, 48 k-points): from 44 s (bands at 11 k-points) to 4.2 min (bands at 91 k-points) on 16 vCPUs, summing to 20 min.", "Gaussian-process model of a hybrid's correction to the bands, 3 runs: 1 to 2 s each on 4 vCPUs (AMD EPYC), summing to 4 s.", "HSE06+SOC single point with band energies, 2 runs (16 atoms, 24 k-points, light settings): 6.1 min (bands at 12 k-points) and 19 min (bands at 18 k-points) on 16 vCPUs.", "BoltzTraP2, band interpolation and Boltzmann transport, 3 runs (16 atoms, 10 bands): from 13 s (528 irreducible k-points) to 17 s (619 irreducible k-points) on 4 vCPUs (AMD EPYC), summing to 45 s.", "BoltzTraP2, band interpolation and search for valleys (16 atoms, 10 bands, 259 irreducible k-points): 3 s on 4 vCPUs (AMD EPYC).", "Together these used 12 vCPU-hours."]}}